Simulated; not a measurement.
{"formula": "Ca3Mn(SO4)2(OH)6·3H2O", "space_group": "P6_3/mmc", "property": "lattice thermal conductivity", "of": {"temperature_K": 300}, "method": {"name": "the phonons' Boltzmann equation with three-phonon, four-phonon and isotope scattering but none by spins, and wave-like tunnelling between branches, on forces from r²SCAN+U", "program": "The DFT code, phono3py 4.13 and FourPhonon 1.3, with our own scripts for the force constants", "known_error": "In our tests near 300 K, some in PBEsol, crystals that were too anharmonic for this method or had imaginary modes came out at 0.3 to 4 times the measured value."}, "notes": ["The forces are those of the antiferromagnetic state that was calculated, at 0 K. Heat that the spins carry is left out, and so is their scattering of phonons. That scattering would lower the lattice's part, above all where the spins are disordered. In our test at 300 K, MnF₂, MnO and MnTe, and NiO and Fe₂O₃ with a U, came out at 0.7 to 1.4 times their measured conductivities, but Cr₂O₃ at 3.4 times.", "An element's sites are numbered in the order in which the structure lists them.", "Wavevectors q are in the reciprocal axes of the conventional cell.", "The remaining notes are on the crystal's structure and ground state.", "The crystal's relaxation began in space group P-62c with 70 atoms in the primitive cell, and ended within 0.03 Å of the higher symmetry of space group P6_3/mmc.", "In our tests on oxides, the gap in r²SCAN with a U missed measured ones by 0.5 eV on average, and was about as often too wide as too narrow.", "r²SCAN+U can choose the wrong magnetic order, or give one to a crystal that really has none."], "caution": "Some of these results are doubtful; see the notes after them.", "structure": {"cell": {"a": 8.484, "c": 10.794}, "sites": [["Ca", "6h", 0.1514, 0.3028, 0.25], ["Mn", "2a", 0, 0, 0], ["H", "12k", 0.156, 0.312, 0.5584], ["H", "12k", 0.4495, 0.899, 0.6808], ["S", "4f", "1/3", "2/3", 0.025], ["O", "4f", "1/3", "2/3", 0.6125], ["O", "6h", 0.5076, 0.0152, 0.25], ["O", "12k", 0.1017, 0.2034, 0.6105], ["O", "12k", 0.2381, 0.4762, 0.0683]], "relaxed_in": "r²SCAN+U (U = 1.7 eV on Mn)", "starting_structure": "a measured one from the Crystallography Open Database"}, "values": {"conductivity_W_per_m_K": null}, "ground_state": {"method": "r²SCAN+U", "program": "dft", "energy_above_hull_meV_per_atom": 0, "magnetic_order": "antiferromagnetic", "kind_of_order_is_decided_in_this_method": false}, "notes_on_the_results": {"notes": ["The conductivity isn't settled, since the calculation gives its phonons a mean width of 14.3% of their frequencies, which is too wide for the method, whose limit is 8%. That width may be the method's error, since the crystal has stiff bonds, with phonons up to 3590 cm⁻¹, and where such bonds swing, as in a molecular ion, this method can overstate four-phonon scattering. Without four-phonon scattering, whose calculated rates are unsure once they are so high, the mean width would be 4.2%. The fitted force constants give no imaginary phonon.", "The solution itself came to 1.37 W/(m K), as a mean over directions. That and the figures below may be far off, and count as no values. In our tests, crystals that were too anharmonic mostly came out at 0.4 to 0.9 times their measured conductivities, but CuI at 4 times. The force constants were fitted to the forces in 20 randomly displaced supercells, with Born charges found by perturbation theory with PBEsol+U, on the crystal as relaxed in that, with a U of 3.9 eV on Mn.", "By direction, the solution came to 1.27 W/(m K) in the plane of a and b, and 1.58 along c.", "The heat capacity is 2.44 MJ/(m³ K). In displacements as large as classical thermal motion's, the cubic forces are 17% of the harmonic ones. The strongest bonds set that figure, which says little of a loosely held atom. Over all the modes, most of which carry little heat, the phonons' widths are on average 14.3% of their frequencies, and would be 4.2% without four-phonon scattering. Four-phonon collisions make 33% of the scattering of those that carry the heat.", "Half of the heat is carried by phonons below 58 cm⁻¹, and nine tenths below 192, in a spectrum that reaches 3590 and whose widest gap runs from 1688 to 3509. Half is carried by free paths of over 7.4 nm, in modes that hold 0.80% of the heat capacity. Half is carried by phonons that are faster than 2.9 km/s, and half by those that live longer than 2.3 ps. These medians follow whichever modes still carry the heat, so more scattering can raise them.", "By frequency, in steps of 50 cm⁻¹ from zero, the shares of the heat are 33, 48, 5, 4, 2, 1 and 2%, with 4% above 350. By branch, counted from the lowest at each wavevector, the first 6 carry 26, 27, 13, 4, 2 and 3%, and the other 204 together 26%.", "These are the 8 modes with the largest shares of the heat on this mesh of 75 wavevectors, each with its number of equivalent wavevectors, its frequency, speed and lifetime, and their joint share: branch 3 at q = (1/5, 0, 0), ×6, 51 cm⁻¹, 5.5 km/s, 3.3 ps, 12.2%; branch 2 at q = (1/5, 0, 1/3), ×12, 48 cm⁻¹, 3.2 km/s, 4.4 ps, 11.2%; branch 1 at q = (1/5, 0, 0), ×6, 27 cm⁻¹, 2.9 km/s, 7.0 ps, 7.0%; branch 1 at q = (1/5, 0, 1/3), ×12, 44 cm⁻¹, 2.9 km/s, 2.3 ps, 4.8%; branch 1 at q = (1/5, 1/5, 1/3), ×12, 58 cm⁻¹, 2.8 km/s, 2.9 ps, 4.2%; branch 1 at q = (1/5, 1/5, 0), ×6, 50 cm⁻¹, 3.2 km/s, 4.2 ps, 4.0%; branch 11 at q = (2/5, 0, 0), ×6, 99 cm⁻¹, 4.8 km/s, 1.8 ps, 3.8%; branch 2 at q = (2/5, 0, 1/3), ×12, 70 cm⁻¹, 2.9 km/s, 2.6 ps, 3.8%. The modes nearest Γ also stand for the longer waves that the mesh misses, so their shares, and those of the lowest frequencies, depend on the mesh. The four-phonon rates are sampled at random, so the lifetime and share of a mode that is scattered mostly that way can be far off.", "It would be 48% higher without four-phonon scattering, 1% higher with one isotope of each element, and 1% higher by relaxation times. Tunnelling between modes gives 51% of it, or 0.70 W/(m K), which is left out of the shares of the heat above. Our own correction for the longest sound waves, which phono3py's mesh samples poorly, gives 9% of the conductivity. In grains of 100 nm, whose walls scatter every phonon, it is 1.31 W/(m K), or 96% as much. That includes 0.70 W/(m K) of tunnelling, which was calculated again with the walls' scattering added to the modes' widths. Of the heat in those grains, tunnelling aside, half is carried below 58 cm⁻¹ and nine tenths below 212, and the lowest three branches carry 63%. With tunnelling, the conductivity within such a grain is 1.19 W/(m K) along a, 1.19 along b and 1.53 along c. Tunnelling isn't calculated again for the mean values without four-phonon scattering and with one isotope of each element, but is held at 0.70 W/(m K).", "By the fitted force constants, the lowest optical mode at Γ is 58 cm⁻¹, moving the atoms mostly perpendicular to c, with 82% of its kinetic energy on O (66% on O4) and 16% on Ca; and the lowest mode of the waves that double the cell, at M, is 52 cm⁻¹, moving the atoms mostly perpendicular to c, with 57% of its kinetic energy on O (27% on O4 and 20% on O3), 20% on Ca and 12% on Mn. A mode can be low because its atoms are heavy, so these shares needn't show which atom is held most loosely.", "At 300 K its phonons are strongly damped. Heat then also shifts their frequencies, which is left out, and can change the value by a third or more. The widths and the four-phonon share may be too high, and the conductivity too low, since the crystal has stiff bonds, with phonons up to 3590 cm⁻¹, and where such bonds swing, as in a molecular ion, this method can overstate four-phonon scattering. Hydrogen's zero-point motion is large, and its effect on the force constants is left out. In our test, r²SCAN gave LiH 1.5 times its measured conductivity, and NaH 3 times a pressed pellet's.", "A separate calculation of its harmonic spectrum, by frozen waves, found no imaginary mode at its own wavevectors.", "The remaining notes are on the crystal's structure and ground state.", "The magnetic order is undecided, since the lowest states are too close to rank with confidence.", "The gap depends on the order: in r²SCAN+U and on the same k-points, another state, with a net moment of 3.0 μB per formula unit, has a gap that is 0.18 eV narrower."]}, "run_times": {"this_property": ["Drawing of randomly displaced supercells: 6 s on 4 vCPUs (AMD EPYC).", "r²SCAN+U single point, 24 runs (spin-polarised): from 18 s (280 atoms, 1 k-point) to 2.4 min (350 atoms, 4 k-points) on 16 vCPUs, summing to 24 min.", "PBEsol+U single point, 2 runs (70 atoms, spin-polarised): 16 s (3×3×3 k-mesh) and 23 s (100 k-points) on 16 vCPUs (AMD EPYC).", "PBEsol+U relaxation (70 atoms, 3×3×3 k-mesh, spin-polarised, 8 steps): 32 s on 16 vCPUs (AMD EPYC).", "PBEsol+U single point with band energies, 2 runs (70 atoms, 100 k-points, spin-polarised): 41 s (bands at 27 k-points) and 56 s (bands at 35 k-points) on 16 vCPUs (AMD EPYC).", "PBEsol+U DFPT permittivity and Born charges with their ground state (70 atoms, 48 k-points, further k-points of its own for the field's response, spin-polarised): 1.8 min on 16 vCPUs (AMD EPYC).", "phono3py and FourPhonon, phonon Boltzmann transport with three-phonon scattering and randomly sampled four-phonon processes, after a fit of force constants to given forces (70 atoms, 75 three-phonon q-points): 11 min on 16 vCPUs (Intel Xeon).", "Together these used 11 vCPU-hours."]}}